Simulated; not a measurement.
{"formula": "Cs2PbYbCl6", "space_group": "Fm-3m", "property": "orbital make-up of the electronic states", "method": {"name": "r²SCAN+rVV10, with Löwdin's projections of the states", "program": "our DFT code", "known_error": "In our tests on 61 crystals, our DFT code and VASP agreed within 0.05 eV on a centre and 1 point on a share nine times in ten, but another choice of orbitals often changes a share by 10 to 60% of itself, and typically moves a centre by 0.1 eV, or by 0.3 for an early metal's d and 0.7 for a metal's p."}, "notes": ["Our DFT code projects the states on free atoms' orbitals, made orthogonal by Löwdin's method, and our own script averages over energy, so counts and shares are approximate.", "A shell's centre is the mean energy of the middle 80% of its filled states, over all its element's atoms, and its marks are the means around their 10% and 90% points. Its count includes its share of the bonds, so a formally empty shell has one too.", "Energies are from the valence-band top, and states are counted down to −12 eV, or −17 for Cs 5p, Pb 6s, Pb 6p, Yb 5d and Cl 3p. A shell may have gaps between its marks, so its centre is a mean and needn't be a level. Weight in a distant band can pull a mark far out, and the centre too.", "The shares of the highest filled and the lowest empty state are means over any states that are degenerate with them. Those within 0.3 eV can differ, since a flatter band nearby can outweigh that state.", "The rest of the states lies in shells that aren't named, such as most elements' outer s, or in no orbital, as between the atoms. Most metals' empty p shells aren't projected on, so their neighbours' counts and shares take in part of that weight.", "The empty d shell of Cs isn't projected on, so the other atoms' shares take in part of that weight.", "The d shell of Yb is wide enough to take in part of the neighbours' states, so its weight in the filled states can be too high.", "These states are calculated without spin–orbit coupling, which would split Cs 5p, Pb 6p and Yb 4f, and could mix or swap the make-up of the band edges.", "The remaining notes are on the crystal's structure and ground state.", "r²SCAN binds trivalent Yb too weakly, by about 0.6 eV for each Yb atom beyond its usual error, and divalent YbCl₂ by 0.4, in our tests against measurement.", "r²SCAN puts ytterbium's filled 4f states too high, so the real gap may be much wider than r²SCAN's.", "With spin–orbit coupling a gap in r²SCAN+rVV10 is usually too narrow, so it needn't be nearer the real one than the gap without."], "values": {"filled_shells": {"Cs 5p": {"electrons_per_atom": 6.0, "centre_eV": -10.76, "lower_mark_eV": -10.8, "upper_mark_eV": -10.7}, "Pb 6s": {"electrons_per_atom": 1.9, "centre_eV": -9.45, "lower_mark_eV": -10.8, "upper_mark_eV": -4.2}, "Pb 6p": {"electrons_per_atom": 1.0, "centre_eV": -6.77, "lower_mark_eV": -7.3, "upper_mark_eV": -4.5}, "Yb 5d": {"electrons_per_atom": 1.1, "centre_eV": -6.06, "lower_mark_eV": -7.6, "upper_mark_eV": -5.3}, "Yb 4f": {"electrons_per_atom": 13.9, "centre_eV": -0.03, "lower_mark_eV": -0.1, "upper_mark_eV": 0.0}, "Cl 3p": {"electrons_per_atom": 5.5, "centre_eV": -5.66, "lower_mark_eV": -6.8, "upper_mark_eV": -4.9}}, "shares_within_0.3_eV_of_the_valence_band_top_percent": {"Yb 4f": 99}, "shares_within_0.3_eV_of_the_conduction_band_bottom_percent": {"Pb 6p": 61, "Cl 3p": 7, "Yb 5d": 5, "Yb 4f": 1, "the rest": 25}, "shares_of_the_highest_filled_state_percent": {"Yb 4f": 98, "Cl 3p": 1}, "shares_of_the_lowest_empty_state_percent": {"Pb 6p": 62, "Yb 5d": 5, "Cl 3p": 4, "the rest": 29}}, "structure": {"cell": {"a": 11.003}, "sites": [["Cs", "8c", 0.25, 0.25, 0.25], ["Pb", "4a", 0, 0, 0], ["Yb", "4b", 0.5, 0.5, 0.5], ["Cl", "24e", 0.2576, 0, 0]], "relaxed_in": "r²SCAN+rVV10", "starting_structure": "a calculated one from the Open Quantum Materials Database"}, "ground_state": {"method": "r²SCAN+rVV10", "program": "our DFT code", "energy_above_hull_meV_per_atom": 26, "magnetic_order": "none"}, "notes_on_the_results": {"notes": ["The highest energy at which Cs 5p holds most of the states is −10.68 eV, with no empty range between that and the next filled states.", "The remaining notes are on the crystal's structure and ground state.", "Spin–orbit coupling takes the ground state's density of states at the Fermi level from 0.00 to 1.86 per eV per atom."]}, "run_times": {"this_property": ["Our DFT code, r²SCAN+rVV10 single point with density of states (10 atoms, 5×5×5 k-mesh, 9×9×9 k-mesh for the density of states): 7 s on 16 vCPUs (AMD EPYC)."]}}